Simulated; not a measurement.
{"formula": "GeSe", "space_group": "Pnma", "property": "a dopant's or impurity's charge states, levels and formation energy", "of": {"defect": "C on Se's site"}, "series": ["Guests on Se's site in GeSe (Pnma)", "C on Se's site in different crystals"], "results": {"r²SCAN+rVV10": {"method": {"name": "r²SCAN+rVV10 supercell at one k-point, searched from several starting structures in PBEsol, corrected for its size, and set against HSE06's band edges, with the energies of the states that are stable or nearly so from a larger supercell of 96 atoms at four k-points", "program": "VASP 6.6.1 for the supercells and the alignment of the band edges, and our DFT code for the host's permittivities, gap in HSE06 and competing phases, with our own scripts for the search, the relaxations and the size correction", "known_error": "As it's run here, against 16 measured levels of s and p elements on a site (12 in Si or Ge), this method was 0.09 eV off on average, or 7% of the gap (34% at worst), where guessing mid-gap is 31% off. That passed our mark. It gave no value for 2 more. The tests of the method as it's run here weren't blind: the calculation, and our rules for which values count, were refined after results on those cases had been seen, though nothing was fitted to them. Formation energies were checked only for 8 interstitial 3d metals in Si, and were 0.43 eV (16%) from measured ones on average, and mostly too low.", "formation_energies": "They are VASP's, all raised by 0.04 eV, which is our DFT code's difference from it on single points at a charge of −2, each with its own elements. That is because VASP's PAW files here are lighter."}, "values": {"host_band_gap_in_HSE06_eV": 1.36, "stable_charges": [0, -2], "further_charges_may_be_stable": true, "transition_levels": [{"charges": "0/-2", "above_valence_band_eV": 0.24, "below_conduction_band_eV": 1.12}], "formation_energy_with_fermi_level_at_valence_band_top_eV": {"0": 3.63, "-1": 3.9, "-2": 4.1}, "formation_energy_with_fermi_level_in_mid_gap_eV": 2.75, "growth_for_these_energies": {"favours_the_defect": "most", "chemical_potentials_from_elements_at_0_K_eV": {"C": 0.0, "Se": -0.45}, "in_equilibrium_with": ["the phases into which the crystal would decompose, in its place", "elemental C", "elemental Ge", "solid GeSe₂ from the Materials Project"]}}, "bader_charges": {"method": "Bader's partition of r²SCAN+rVV10's density in our DFT code, on VASP's structures and spins, in units of e. They are usually much smaller than formal charges.", "by_the_cell's_charge": {"0": {"guest": -1.31, "atom_that_it_replaces": -0.69, "nearest_neighbours": [{"element": "Ge", "count": 3, "mean_charge": 0.84, "in_the_perfect_crystal": 0.69}]}, "−2": {"guest": -1.52, "atom_that_it_replaces": -0.69, "nearest_neighbours": [{"element": "Ge", "count": 4, "mean_charge": 0.72, "in_the_perfect_crystal": 0.69}]}}}, "second_code": {"method": "Our DFT code repeated the stable states in r²SCAN+rVV10 as single points on VASP's structures and spins, with its own PAW files and its own energies of the elements. It then searched each for a lower electronic state, with the spin free and the atoms held. The structures, the band edges, any change in a larger supercell and any hydrogen-like estimate are taken from the first calculation, so those aren't checked.", "levels_above_valence_band": {"(0/−2)": {"VASP_eV": 0.24, "dft_eV": 0.27, "difference_as_percent_of_the_gap": 2.1}}, "formation_energy_from_the_elements_in_mid_gap": {"VASP_eV": 3.15, "dft_eV": 3.19, "difference_as_percent": 1.4}, "search_by_charge": {"0": "It found no state more than 0.05 eV lower.", "−2": "It found no state more than 0.05 eV lower."}}}, "HSE06": {"method": {"name": "HSE06 supercell at one k-point, with the atoms relaxed from where r²SCAN+rVV10 left them after a search in PBEsol, and corrected for its size, with r²SCAN+rVV10's changes of energy in a larger supercell of 96 atoms at four k-points", "program": "Our DFT code, after the semilocal runs in VASP 6.6.1, with our own scripts for the search, the relaxations and the size correction", "known_error": "As it's run here, against 18 measured levels of s and p elements on a site (13 in Si or Ge), this method was 0.08 eV off on average, or 9% of the gap (36% at worst), and mostly too high, where guessing mid-gap is 32% off. That passed our mark. The tests of the method as it's run here weren't blind: the calculation, and our rules for which values count, were refined after results on those cases had been seen, though nothing was fitted to them."}, "values": {"host_band_gap_eV": 1.37, "stable_charges": [0, -1, -2], "further_charges_may_be_stable": true, "transition_levels": [{"charges": "0/-1", "above_valence_band_eV": 0.29, "below_conduction_band_eV": 1.08, "doubt": "One of its states may have a widely spread carrier, so it is less sure"}, {"charges": "-1/-2", "above_valence_band_eV": 0.35, "below_conduction_band_eV": 1.01, "doubt": "Its hole may be widely spread, which in so small a cell makes it too deep"}]}}, "DD-RSH-CAM": {"method": {"name": "DD-RSH-CAM supercell at one k-point, with the atoms relaxed from where r²SCAN+rVV10 left them after a search in PBEsol, and corrected for its size, with r²SCAN+rVV10's changes of energy in a larger supercell of 96 atoms at four k-points", "program": "Our DFT code, after the semilocal runs in VASP 6.6.1, with our own scripts for the search, the relaxations and the size correction", "known_error": "As it's run here, against 16 measured levels of s and p elements on a site (13 in Si or Ge), this method was 0.10 eV off on average, or 10% of the gap (42% at worst), and mostly too high, where guessing mid-gap is 31% off. That passed our mark. It gave no value for 2 more. The tests of the method as it's run here weren't blind: the calculation, and our rules for which values count, were refined after results on those cases had been seen, though nothing was fitted to them."}, "values": {"host_band_gap_eV": 1.31, "stable_charges": [0, -1, -2], "further_charges_may_be_stable": true, "transition_levels": [{"charges": "0/-1", "above_valence_band_eV": 0.18, "below_conduction_band_eV": 1.13, "doubt": "One of its states may have a widely spread carrier, so it is less sure"}, {"charges": "-1/-2", "above_valence_band_eV": 0.42, "below_conduction_band_eV": 0.89, "doubt": "Its hole may be widely spread, which in so small a cell makes it too deep"}]}}}, "formation_energy_from_the_elements_in_mid_gap": {"about": "The guest comes from its element at 0 K, and any atom that it replaces returns to its own, so no compound limits their chemical potentials. The Fermi level is in the middle of HSE06's gap, and each method has its own lowest charge there. The elements have r²SCAN's structures and magnetic orders in each method, but for weak moments and moves worth under 0.05 eV, and any change that r²SCAN found in a larger supercell is added in each. Unless it's noted otherwise, the r²SCAN and rev-vdW-DF2 values are VASP's, shifted by our DFT code's difference from it on single points in r²SCAN. The HSE06 value comes from the same code and supercells as its levels, with no dispersion forces. The rev-vdW-DF2 value comes from single points in VASP on r²SCAN's structures and spins, at each charge within 0.5 eV of the lowest in r²SCAN. HSE06's and rev-vdW-DF2's formation energies haven't been checked against measurements.", "r²SCAN+rVV10": {"program": "VASP, shifted towards our DFT code", "charge": -2, "energy_eV": 3.19}, "HSE06": {"program": "our DFT code", "charge": -2, "energy_eV": 3.35, "by_charge_with_fermi_level_at_valence_band_top_eV": {"0": 4.07, "−1": 4.36, "−2": 4.71}}, "rev-vdW-DF2": {"program": "VASP, shifted towards our DFT code", "charge": -2, "energy_eV": 3.26}, "agreement": {"on_the_sign": "they agree", "spread_eV": 0.16, "spread_as_percent_of_the_mean_size": 5}}, "explaining_quantities": {"about": "These are for the first supercell, and the charges that came out stable, except those whose energy is only an estimate. Each functional relaxes from the last one's structure, and stops once it's predicted to gain under 8 meV more (16 in r²SCAN, after its first step), so distances may be a few hundredths of an Å off its own minimum, or still the last one's. One k-point can split bonds that should be equal, by as much as 6% for a soft centre in a narrow gap, and so a splitting of that size doesn't show a real distortion. A guest's move off its site may be false too. Orbitals are Kohn–Sham ones at the supercell's one k-point, which misses the band edges, and count from that functional's own valence-band top with no correction for the cell's charge, so they aren't transition levels. The nearest atoms needn't all be bonded.", "host_band_edges_on_r²SCAN+rVV10's_structure_with_the_mean_potentials_aligned": {"r²SCAN+rVV10": {"valence_band_top_eV": 0.0, "conduction_band_bottom_eV": 1.02}, "HSE06": {"valence_band_top_eV": -0.15, "conduction_band_bottom_eV": 1.21}}, "host_static_permittivity_in_r²SCAN_principal_values": [16.9, 17.6, 22.3], "r²SCAN+rVV10": {"moments_and_shares": "within VASP's atomic spheres", "nearest_atoms_of_the_replaced_atom_Å": {"Ge": [2.54, 2.55, 2.56]}, "by_charge": {"0": {"nearest_atoms_Å": {"Ge": [1.99, 2.01]}, "guest_off_its_site_Å": 0.63, "largest_move_of_a_host_atom_Å": 0.95, "the_cell's_moment_μB": 0, "highest_filled_orbital": {"eV": -0.21, "percent_on_the_guest": 1}, "lowest_empty_orbital": {"eV": 1.08, "percent_on_the_guest": 14}}, "-2": {"nearest_atoms_Å": {"Ge": [2.0, 2.02, 2.06, 2.08]}, "guest_off_its_site_Å": 0.36, "largest_move_of_a_host_atom_Å": 1.71, "the_cell's_moment_μB": 0, "highest_filled_orbital": {"eV": -0.06, "percent_on_the_guest": 5}, "lowest_empty_orbital": {"eV": 1.31, "percent_on_the_guest": 0}}}}, "HSE06": {"moments_and_shares": "Hirshfeld's and Voronoi's, in our DFT code", "nearest_atoms_of_the_replaced_atom_Å": {"Ge": [2.53, 2.55, 2.56]}, "by_charge": {"0": {"nearest_atoms_Å": {"Ge": [1.99, 2.01]}, "guest_off_its_site_Å": 0.62, "largest_move_of_a_host_atom_Å": 0.99, "the_cell's_moment_μB": 0, "highest_filled_orbital": {"eV": -0.2, "percent_on_the_guest": 2}, "lowest_empty_orbital": {"eV": 1.6, "percent_on_the_guest": 13}}, "-1": {"nearest_atoms_Å": {"Ge": [2.0, 2.03, 2.05, 2.07]}, "guest_off_its_site_Å": 0.43, "largest_move_of_a_host_atom_Å": 1.68, "the_cell's_moment_μB": 1, "moment_on_the_guest_μB": 0.07, "highest_filled_orbital": {"eV": 0.01, "percent_on_the_guest": 5}, "lowest_empty_orbital": {"eV": 0.38, "percent_on_the_guest": 7}}, "-2": {"nearest_atoms_Å": {"Ge": [2.0, 2.01, 2.05, 2.08]}, "guest_off_its_site_Å": 0.39, "largest_move_of_a_host_atom_Å": 1.7, "the_cell's_moment_μB": 0, "highest_filled_orbital": {"eV": -0.06, "percent_on_the_guest": 6}, "lowest_empty_orbital": {"eV": 1.69, "percent_on_the_guest": 1}}}}, "DD-RSH-CAM": {"moments_and_shares": "Hirshfeld's and Voronoi's, in our DFT code", "nearest_atoms_of_the_replaced_atom_Å": {"Ge": [2.54, 2.55, 2.57]}, "by_charge": {"0": {"nearest_atoms_Å": {"Ge": [1.99, 2.01]}, "guest_off_its_site_Å": 0.62, "largest_move_of_a_host_atom_Å": 0.98, "the_cell's_moment_μB": 0, "highest_filled_orbital": {"eV": -0.18, "percent_on_the_guest": 2}, "lowest_empty_orbital": {"eV": 1.52, "percent_on_the_guest": 13}}, "-1": {"nearest_atoms_Å": {"Ge": [2.0, 2.03, 2.05, 2.07]}, "guest_off_its_site_Å": 0.43, "largest_move_of_a_host_atom_Å": 1.68, "the_cell's_moment_μB": 1, "moment_on_the_guest_μB": 0.07, "highest_filled_orbital": {"eV": 0.03, "percent_on_the_guest": 5}, "lowest_empty_orbital": {"eV": 0.45, "percent_on_the_guest": 6}}, "-2": {"nearest_atoms_Å": {"Ge": [2.0, 2.01, 2.06, 2.08]}, "guest_off_its_site_Å": 0.4, "largest_move_of_a_host_atom_Å": 1.7, "the_cell's_moment_μB": 0, "highest_filled_orbital": {"eV": -0.04, "percent_on_the_guest": 6}, "lowest_empty_orbital": {"eV": 1.65, "percent_on_the_guest": 1}}}}}, "structure": {"host": {"relaxed_in": "r²SCAN+rVV10", "relaxed_by": "our DFT code", "cell": {"a": 10.967, "b": 3.797, "c": 4.549}, "sites": [["Ge", "4c", 0.1245, 0.25, 0.1161], ["Se", "4c", 0.3517, 0.25, 0.9891]], "starting_structure": "a measured one from the Crystallography Open Database"}, "defect_in_r²SCAN+rVV10": {"supercell_vectors_Å": [[0.0, -3.797, -9.098], [0.0, -11.391, 0.0], [-10.967, 0.0, -4.549]], "the_16_nearest_atoms_from_the_guest_by_charge_Å": {"0": [["Ge", -1.29, -0.03, 1.3], ["Ge", 0.57, -1.62, -1.02], ["Ge", 0.49, 1.64, -1.05], ["Se", -1.88, -1.95, -1.72], ["Se", -1.98, 1.87, -1.73], ["Se", -1.79, 1.81, 2.73], ["Se", -1.8, -1.89, 2.72], ["Se", 0.31, 3.73, 0.54], ["Se", 0.33, -3.76, 0.54], ["Ge", 3.21, -0.08, -2.11], ["Se", 0.18, 0.0, -3.93], ["Ge", 3.27, -0.08, 2.38], ["Ge", -2.31, -0.06, -3.37], ["Ge", 0.7, -1.93, 3.54], ["Se", 3.61, 1.81, 0.71], ["Ge", 0.71, 1.9, 3.58]], "-2": [["Ge", 1.44, -0.02, 1.38], ["Ge", -1.93, -0.02, 0.6], ["Ge", 0.33, -1.59, -1.26], ["Ge", 0.25, 1.62, -1.29], ["Se", -2.22, -1.92, -1.93], ["Se", -2.31, 1.88, -1.9], ["Se", 3.08, 1.91, 0.38], ["Se", 3.06, -1.97, 0.42], ["Se", -2.04, 1.81, 2.47], ["Se", -2.08, -1.82, 2.47], ["Ge", 0.3, -1.9, 3.24], ["Ge", 2.95, -0.1, -2.37], ["Se", -0.04, -3.78, 0.32], ["Se", -0.05, 3.78, 0.3], ["Ge", 0.32, 1.95, 3.29], ["Se", -0.18, 0.03, -4.13]]}}}, "notes": {"on all the methods": ["Charges from 0 to −2 were calculated, in a supercell of 48 atoms whose images lie 9.9 Å apart. There, at one mean-value k-point, away from Γ, VASP relaxed 57 defect structures with PBEsol, and then, with r²SCAN+rVV10, the best at each charge that the defect held. A relaxation stops, often at its first step in the second functional, once it is predicted to gain under 4 meV more in the first or 8 meV in the second (16 after its first step), and that gain is counted. One that runs out of steps may have up to 50 meV left. The size correction (after Kumagai and Oba) uses a static permittivity of 17 to 22 by axis. Of the structures in PBEsol, 36 began from random distortions, at charges of 0, −1 and −2, and three of these came to no usable end. Where PBEsol left other forms near the best there, the lowest few were relaxed in r²SCAN+rVV10 too. Last, three in PBEsol began from the best structure of a nearby charge. That stage found no clearly lower state that is counted.", "At a charge of 0 at least one starting structure didn't settle, or moved atoms too far out for this cell, and is left out. No run was made at a positive charge, since the search stops where PBEsol shows no level of the defect's own for more holes, so such a state isn't ruled out.", "Only the nearest neighbours are listed, so longer bonds may be left out.", "Every value leaves out spin–orbit coupling, which in r²SCAN+rVV10 narrows the host's gap by 0.02 eV (2%).", "The host was relaxed with its symmetry kept. On a coarser k-mesh that both codes took, VASP's gap with the supercell's PAW files differs from our DFT code's in HSE06 by −0.004 eV (−0.3%), and in DD-RSH-CAM by +0.037 eV (+2.8%).", "DD-RSH-CAM's share of exact exchange comes from the electronic permittivity in r²SCAN, and wasn't made self-consistent. Fitted to the screening in the random-phase approximation on r²SCAN's bands, its inverse range is 1.23 Å⁻¹.", "The search can still miss a lower structure. In 91 settled defects of a random sample, twelve further random starting structures at each charge that they held lowered the least energy at some Fermi level by over 0.1 eV in 11, in r²SCAN's first supercell. The median of those falls was 0.4 eV (17% of the gap), and the largest 1.9 eV. Counting unstable charges too, 27 of 424 states fell by over 0.1 eV. This record's values include no such further random structures.", "To scale any error here, 0.1 eV is 7.4% of this crystal's gap in HSE06. The tests and other runs of ours that the methods' notes cite mostly used earlier builds of the programs."], "on r²SCAN+rVV10": ["Aligned by the mean electrostatic potential, HSE06's valence-band top lies 0.15 eV below r²SCAN+rVV10's, and its conduction-band bottom 0.19 eV above r²SCAN+rVV10's, whose gap is 1.02 eV with the supercell's settings. Unless it is said below, a deep level stays put while those edges move, so its depth changes by that edge's shift.", "With r²SCAN+rVV10, VASP also relaxed the states that are stable or nearly so in a larger supercell, of 96 atoms whose images lie 14.2 Å apart, and corrected them likewise. That changed their energies by +0.19 eV at 0, +0.07 eV at −1 and +0.11 eV at −2. In that cell they and the perfect crystal were last relaxed with four k-points in place of one, which by itself changed their energies by up to 0.03 eV, except that a state with a trapped or a widely spread carrier kept one, and takes that change from a state without it. The results include those changes, while the structures and the relaxation that follows a capture are the first cell's. Any other charge takes the change of the nearest one that was repeated. Counting from the valence-band top, the first cell alone gave (0/−2) at 0.28 eV. A still larger cell might move the formation energy by up to as much again, either way.", "The level (0/−2) takes more than one electron at once, but there the charge −1 lies 0.03 eV higher, so near that a negative U isn't shown.", "At a charge of −2, it has 4 Ge at 2.00 to 2.08 Å, where Se had 3 Ge at 2.56 Å, and lies 0.4 Å off the site, and one Ge atom has moved 1.7 Å towards the defect's site.", "These energies put the crystal 12 meV per atom above its competing phases of other formulas, which is within the functional's error, so it is taken as level with them, which narrows the chemical potentials' range or fixes them.", "The following capture's numbers are only for information, and aren't settled, since a carrier has a wide orbital, which so small a cell confines. At a charge of 0 the defect can capture an electron from the conduction-band bottom, which frees 1.09 eV. The atoms then rearrange, by 17.2 amu^½ Å in mass-weighted distance. An atom moves by 1.5 Å or more, even to the nearest copy of the final structure. Any error in HSE06's gap passes into these energies. This capture is at the level (0/−1), 0.27 eV above the valence-band top and 1.09 eV below the conduction-band bottom. That isn't among the levels above, since the state at a charge of −1 misses being stable by 0.03 eV where it comes nearest. In that state, with one unpaired electron, it has 4 Ge at 2.00 to 2.07 Å, where Se had 3 Ge at 2.56 Å, and lies 0.4 Å off the site, and one Ge atom has moved 1.7 Å towards the defect's site.", "The chemical potentials rest on energies at 0 K in r²SCAN+rVV10, by our DFT code, of the elements, the host and any competing phases, each relaxed within its symmetry and searched for lower magnetic states in small cells. Those phases were picked from lists of known and predicted crystals by earlier calculations and learned potentials' estimates, so one may have been missed. Unmeasured cells that seem to be only the host with a little of the guest weren't counted."], "on HSE06": ["Our DFT code then relaxed the perfect cell and three of the defect's structures in HSE06, on the same lattice but without dispersion forces. The perfect cell's atoms moved by up to 0.02 Å, which gained 0.01 eV, and the defect's structures were given the same moves beforehand. The valence-band top and the gap of 1.37 eV are HSE06's by our DFT code for the crystal's own cell, whose atoms were relaxed likewise, but on a k-mesh and with its symmetry kept. That widened the gap by 0.01 eV.", "A carrier is widely spread in the hybrid. In so small a cell such a hole's exchange with itself and the size correction tend to make its level too deep, and it may really be shallow.", "At each structure's end our DFT code searched for a lower electronic state, with the net spin free. The atoms were held in that search, so it can miss a state that is lower only once they have moved. For the states that count it found none more than 0.03 eV lower.", "With r²SCAN+rVV10, VASP also relaxed the states that are stable or nearly so in a larger supercell, of 96 atoms whose images lie 14.2 Å apart, and corrected them likewise. That changed their energies by +0.19 eV at 0, +0.07 eV at −1 and +0.11 eV at −2. In that cell they and the perfect crystal were last relaxed with four k-points in place of one, which by itself changed their energies by up to 0.03 eV, except that a state with a trapped or a widely spread carrier kept one, and takes that change from a state without it. HSE06 wasn't run in that cell, and its energies at those charges are given the same changes. Any other charge takes the change of the nearest one that was repeated.", "As the Fermi level rises through the gap, the defect's charge goes from 0 to −1, then −2. (0/−1) lies 0.29 eV above the valence-band top and 1.08 eV below the conduction-band bottom. (−1/−2) lies 0.35 eV above the valence-band top and 1.01 eV below the conduction-band bottom. No positive state was found to be stable in the gap.", "Counting from the valence-band top, the study from r²SCAN+rVV10's energies, in HSE06's gap of 1.36 eV on r²SCAN's structure, has (0/−2) at 0.24 eV.", "At a charge of −2, it has 4 Ge at 2.00 to 2.08 Å, where Se had 3 Ge at 2.55 Å, and lies 0.4 Å off the site, and one Ge atom has moved 1.7 Å towards the defect's site. At a charge of −1, with one unpaired electron, it has 4 Ge at 2.00 to 2.07 Å, where Se had 3 Ge at 2.55 Å, and lies 0.4 Å off the site, and one Ge atom has moved 1.7 Å towards the defect's site.", "The defect's own relaxation in HSE06 gained 0.02 eV at 0, 0.03 eV at −1 and 0.02 eV at −2. At a charge of −1 a carrier has a wide orbital, which in so small a cell gains up to 0.12 eV too much by exchange with itself, so it may be bound that much less.", "The following capture's numbers are only for information, and aren't settled, since a carrier has a wide orbital, which so small a cell confines. At a charge of −1 the defect can capture an electron from the conduction-band bottom, which frees 1.01 eV. The atoms then move, by 6.7 amu^½ Å in mass-weighted distance, and give 0.23 eV to phonons, so the emission peaks at 0.78 eV. Of that relaxation, 0.16 eV is the correction for the cell's size, mostly for the ions' polarisation beyond it. The motion and its forces are only those within the cell. They relax too little within the cell for the phonons' energy to be told from noise, but by a classical estimate the band is 0.26 eV wide at half its height at 300 K. As it came, that energy is 23 meV, for a Huang–Rhys factor of 10.0, which is only for information. The two states' parabolas cross 0.67 eV up, which is the classical barrier to capture without light. Any error in HSE06's gap passes into these energies.", "The charge −1 is stable by only 0.03 eV, which is within this method's error, so it may not be stable at all."], "on DD-RSH-CAM": ["Our DFT code then relaxed the perfect cell and three of the defect's structures in DD-RSH-CAM, on the same lattice but without dispersion forces. The perfect cell's atoms moved by up to 0.02 Å, which gained 0.01 eV, and the defect's structures were given the same moves beforehand. The valence-band top and the gap of 1.31 eV are DD-RSH-CAM's by our DFT code for the crystal's own cell, whose atoms were relaxed likewise, but on a k-mesh and with its symmetry kept. That hardly changed the gap. DD-RSH-CAM's share of exact exchange falls from 100% at short range to 8% at long range, which is the inverse of the crystal's electronic permittivity, and is half way between at 0.4 Å.", "A carrier is widely spread in the hybrid. In so small a cell such a hole's exchange with itself and the size correction tend to make its level too deep, and it may really be shallow.", "At each structure's end our DFT code searched for a lower electronic state, with the net spin free. The atoms were held in that search, so it can miss a state that is lower only once they have moved. For the states that count it found none more than 0.03 eV lower.", "With r²SCAN+rVV10, VASP also relaxed the states that are stable or nearly so in a larger supercell, of 96 atoms whose images lie 14.2 Å apart, and corrected them likewise. That changed their energies by +0.19 eV at 0, +0.07 eV at −1 and +0.11 eV at −2. In that cell they and the perfect crystal were last relaxed with four k-points in place of one, which by itself changed their energies by up to 0.03 eV, except that a state with a trapped or a widely spread carrier kept one, and takes that change from a state without it. DD-RSH-CAM wasn't run in that cell, and its energies at those charges are given the same changes. Any other charge takes the change of the nearest one that was repeated.", "As the Fermi level rises through the gap, the defect's charge goes from 0 to −1, then −2. (0/−1) lies 0.18 eV above the valence-band top and 1.13 eV below the conduction-band bottom. (−1/−2) lies 0.42 eV above the valence-band top and 0.89 eV below the conduction-band bottom. No positive state was found to be stable in the gap.", "Counting from the valence-band top, the study from r²SCAN+rVV10's energies, in HSE06's gap of 1.4 eV, has (0/−2) at 0.24 eV. That puts (0/−2) 1.12 eV below HSE06's conduction-band bottom.", "At a charge of −2, it has 4 Ge at 2.00 to 2.08 Å, where Se had 3 Ge at 2.56 Å, and lies 0.4 Å off the site, and one Ge atom has moved 1.7 Å towards the defect's site. At a charge of −1, with one unpaired electron, it has 4 Ge at 2.00 to 2.07 Å, where Se had 3 Ge at 2.56 Å, and lies 0.4 Å off the site, and one Ge atom has moved 1.7 Å towards the defect's site.", "The defect's own relaxation in DD-RSH-CAM gained 0.02 eV at 0, 0.03 eV at −1 and 0.02 eV at −2. At a charge of −1 a carrier has a wide orbital, which in so small a cell gains up to 0.14 eV too much by exchange with itself, so it may be bound that much less.", "The following capture's numbers are only for information, and aren't settled, since a carrier has a wide orbital, which so small a cell confines. At a charge of −1 the defect can capture an electron from the conduction-band bottom, which frees 0.89 eV. The atoms then move, by 6.6 amu^½ Å in mass-weighted distance, and give 0.20 eV to phonons, so the emission peaks at 0.69 eV. Of that relaxation, 0.15 eV is the correction for the cell's size, mostly for the ions' polarisation beyond it. The motion and its forces are only those within the cell. They relax too little within the cell for the phonons' energy to be told from noise, but by a classical estimate the band is 0.24 eV wide at half its height at 300 K. As it came, that energy is 26 meV, for a Huang–Rhys factor of 7.9, which is only for information. The two states' parabolas cross 0.58 eV up, which is the classical barrier to capture without light. Any error in DD-RSH-CAM's gap passes into these energies."]}, "run_times": ["HSE06 single point, with a search for lower states, in our DFT code, 2 runs (48 atoms): 104 to 538 s each on 8 vCPUs (AMD EPYC, Intel Xeon).", "HSE06 relaxation, with a search for lower states, in our DFT code, 4 runs (48 atoms): 366 to 2,790 s each on 8 vCPUs (Intel Xeon).", "HSE06 band edges of the host in our DFT code, 2 runs (8 atoms): 18 to 19 s each on 16 vCPUs (AMD EPYC).", "HSE06 relaxation of the host's own cell in our DFT code (8 atoms): 38 s on 8 vCPUs (Intel Xeon).", "DD-RSH-CAM single point, with a search for lower states, in our DFT code, 2 runs (48 atoms): 125 to 445 s each on 8 vCPUs (AMD EPYC, Intel Xeon).", "DD-RSH-CAM relaxation, with a search for lower states, in our DFT code, 4 runs (48 atoms): 832 to 1,449 s each on 8 vCPUs (Intel Xeon).", "DD-RSH-CAM band edges of the host in our DFT code, 2 runs (8 atoms): 24 to 34 s each on 16 vCPUs (AMD EPYC).", "DD-RSH-CAM relaxation of the host's own cell in our DFT code (8 atoms): 96 s on 8 vCPUs (Intel Xeon).", "HSE06 single point of a reference in our DFT code, 2 runs (3 to 4 atoms): 16 to 19 s each on 8 vCPUs (AMD EPYC).", "r²SCAN+rVV10 single point, with a search for lower states, in our DFT code, 3 runs (48 atoms): 52 to 116 s each on 8 vCPUs (Intel Xeon).", "r²SCAN+rVV10 single point of a reference in our DFT code, 2 runs (3 to 4 atoms): 3 to 10 s each on 8 vCPUs (AMD EPYC, Intel Xeon)."]}